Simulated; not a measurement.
{"series": "BN(C(CH3)(NCH(CH3)2))(CH(CH3)2)* → iPr-amd* + B* (iPr-amd is N,N'-diisopropylacetamidinate, C8H17N2), on the clean faces of conductors", "what_changes": "the face", "about": "These values are gathered from the members' own records, and the series may have further members that aren't given here. A pair of members is compared in the methods that have both. The methods disagree on it if two put it in opposite orders, each by more than any stated margin, and it's otherwise too close to tell if one is within that margin. Signs are counted likewise. A percentage is null where the mean size is within the margin. Agreement between methods doesn't show that they're right.", "quantities": [{"quantity": "the reaction's energy, in eV", "methods_and_checks": ["Plane-wave PAW DFT. rev-vdW-DF2 made the structures and vibrations, from starts that learned potentials proposed, and r²SCAN+rVV10, optB88-vdW and RPBE are single points on those structures. optB88-vdW is close kin to rev-vdW-DF2, so their agreement shows little, and RPBE has no dispersion, so it binds large fragments too weakly. A star marks what is adsorbed. Each fragment is alone in its cell on a clean face, where a film that grows is crowded and rough. Energies are electronic, with no zero-point energy unless they say so. Against 9 binding energies of H, O and small molecules on Ru, Rh and Ir, derived from measurements, the mean absolute error was 0.33 eV (29% of the mean size) in rev-vdW-DF2, 0.49 (43%) in r²SCAN+rVV10, 0.33 (29%) in optB88-vdW and 0.29 (25%) in RPBE. In rev-vdW-DF2, all of them were too strong. RPBE's error is mostly that of NH₃ and two alkanes, which it binds too weakly or not at all. In rev-vdW-DF2, 7 differences between them of over 0.2 eV (0.61 on average) were 25% off, and 100% had the right sign. So rev-vdW-DF2 missed our pass mark (0.2 eV and 25%, with differences under 50% off and 85% right in sign). Trends between faces are barely tested. No measured case had a halogen, a precursor or a large ligand, or was on Mo or a compound."], "members": [{"member": "Co(0001)", "rev-vdW-DF2": 1.26, "r²SCAN+rVV10": 1.42, "optB88-vdW": 1.3, "RPBE": 1.76}, {"member": "Cu(111)", "rev-vdW-DF2": 2.03, "r²SCAN+rVV10": 1.85, "optB88-vdW": 2.04, "RPBE": 2.27}], "agreement": {"margin": 0.05, "all methods but RPBE": {"on_each_member's_sign": {"agree": 2, "disagree": 0}, "on_each_pair's_order": {"agree": 1, "disagree": 0}}, "all methods": {"on_each_member's_sign": {"agree": 2, "disagree": 0}, "on_each_pair's_order": {"agree": 1, "disagree": 0}}, "r²SCAN+rVV10 against rev-vdW-DF2": {"on_each_member's_sign": {"agree": 2, "disagree": 0}, "on_each_pair's_order": {"agree": 1, "disagree": 0}, "mean_difference": -0.01, "mean_absolute_difference_as_percent_of_the_mean_size": 10.3, "mean_absolute_difference_in_changes_between_members_as_percent_of_their_mean_size": 44.2}, "optB88-vdW against rev-vdW-DF2": {"on_each_member's_sign": {"agree": 2, "disagree": 0}, "on_each_pair's_order": {"agree": 1, "disagree": 0}, "mean_difference": 0.025, "mean_absolute_difference_as_percent_of_the_mean_size": 1.5, "mean_absolute_difference_in_changes_between_members_as_percent_of_their_mean_size": 3.9}, "RPBE against rev-vdW-DF2": {"on_each_member's_sign": {"agree": 2, "disagree": 0}, "on_each_pair's_order": {"agree": 1, "disagree": 0}, "mean_difference": 0.37, "mean_absolute_difference_as_percent_of_the_mean_size": 22.5, "mean_absolute_difference_in_changes_between_members_as_percent_of_their_mean_size": 33.8}}}, {"quantity": "the barrier, as the rise from the reactants to the highest of them, the top and the products, in eV", "methods_and_checks": ["Plane-wave PAW DFT. rev-vdW-DF2 made the structures and vibrations, from starts that learned potentials proposed, and r²SCAN+rVV10, optB88-vdW and RPBE are single points on those structures. optB88-vdW is close kin to rev-vdW-DF2, so their agreement shows little, and RPBE has no dispersion, so it binds large fragments too weakly. A star marks what is adsorbed. Each fragment is alone in its cell on a clean face, where a film that grows is crowded and rough. Energies are electronic, with no zero-point energy unless they say so. Against 15 barriers of small molecules on Ru, Rh, Ir and NiAl, derived from measurements (three are those of functionals that match molecular beams, one of them RPBE), the mean absolute error was 0.41 eV (46% of the mean size) in rev-vdW-DF2, 0.50 (55%) in r²SCAN+rVV10, 0.35 (39%) in optB88-vdW and 0.16 (18%) in RPBE. On average rev-vdW-DF2 put the 7 from the gas 0.56 eV (77%) too low, the 5 splittings on the surface 0.29 eV (31%) too low and the 3 recombinations 0.28 eV (22%) too high. In rev-vdW-DF2, 29 differences between them of over 0.2 eV (0.87 on average) were 58% off, and 86% had the right sign. So rev-vdW-DF2 missed our pass mark (0.2 eV and 25%, with differences under 50% off and 85% right in sign). RPBE met it. Trends between faces are barely tested. No measured case had a halogen, a precursor or a large ligand, or was on Mo or a silicide."], "members": [{"member": "Co(0001)", "rev-vdW-DF2": 1.69, "r²SCAN+rVV10": 1.9, "optB88-vdW": 1.74, "RPBE": 2.26}, {"member": "Cu(111)", "rev-vdW-DF2": 2.14, "r²SCAN+rVV10": 2.02, "optB88-vdW": 2.17, "RPBE": 2.48}], "agreement": {"margin": 0.05, "all methods but RPBE": {"on_each_member's_sign": {"agree": 2, "disagree": 0}, "on_each_pair's_order": {"agree": 1, "disagree": 0}}, "all methods": {"on_each_member's_sign": {"agree": 2, "disagree": 0}, "on_each_pair's_order": {"agree": 1, "disagree": 0}}, "r²SCAN+rVV10 against rev-vdW-DF2": {"on_each_member's_sign": {"agree": 2, "disagree": 0}, "on_each_pair's_order": {"agree": 1, "disagree": 0}, "mean_difference": 0.045, "mean_absolute_difference_as_percent_of_the_mean_size": 8.6, "mean_absolute_difference_in_changes_between_members_as_percent_of_their_mean_size": 73.3}, "optB88-vdW against rev-vdW-DF2": {"on_each_member's_sign": {"agree": 2, "disagree": 0}, "on_each_pair's_order": {"agree": 1, "disagree": 0}, "mean_difference": 0.04, "mean_absolute_difference_as_percent_of_the_mean_size": 2.1, "mean_absolute_difference_in_changes_between_members_as_percent_of_their_mean_size": 4.4}, "RPBE against rev-vdW-DF2": {"on_each_member's_sign": {"agree": 2, "disagree": 0}, "on_each_pair's_order": {"agree": 1, "disagree": 0}, "mean_difference": 0.455, "mean_absolute_difference_as_percent_of_the_mean_size": 23.8, "mean_absolute_difference_in_changes_between_members_as_percent_of_their_mean_size": 51.1}}}]}